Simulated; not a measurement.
{"formula": "BaMg2Ru2O7", "space_group": "I4/mmm", "property": "Mössbauer parameters", "of": {"nucleus": "99Ru"}, "method": {"name": "r²SCAN", "program": "dft", "known_error": "In our tests its isomer shifts missed 11 measured ones by 0.06 mm/s on average, of a range of 1.9."}, "notes": ["The parameters are for atoms at rest. Velocities are for the γ ray of 89.4 keV. The coupling is eQVzz, for the excited level's tabulated quadrupole moment Q of +231 mb (Stone, IAEA, INDC(NDS)-0833, 2021).", "The hyperfine field rests on the calculated magnetic order, leaves out its orbital and dipolar parts, which can be as large, and isn't given as a value. In our tests on two oxides, with parallel spins, it was 0.9 and 2.9 times the measured one.", "The isomer shift is against Ru metal, from the density at the nucleus by a straight line that is fitted to the measured shifts of 11 sites. Four of those are complex ions, which we calculated in salts of our own choice. We haven't compared this nucleus's calculated couplings with measured ones.", "The gradients are those of the magnetic state, whose order, uneven filling of the orbitals or slight distortion can give a site a gradient or an asymmetry that the structure's symmetry forbids.", "The gradient at Ru depends on how its open d shell is filled, which spin–orbit coupling, left out here, can change. In our tests on four salts of Fe with nearly degenerate d orbitals, the splittings were mostly 1.6 to 3 times too large.", "The remaining notes are on the crystal's structure and ground state.", "Without a U, r²SCAN can turn an insulating oxide or halide with moments into a metal.", "r²SCAN can give a metal moments that are too large, or that the real one lacks, and can choose the wrong order."], "caution": "Some of these results are doubtful; see the notes after them.", "structure": {"cell": {"a": 4.04, "c": 16.833}, "sites": [["Ba", "2a", 0, 0, 0], ["Mg", "4d", 0, 0.5, 0.25], ["Ru", "4e", 0, 0, 0.3845], ["O", "2b", 0, 0, 0.5], ["O", "4e", 0, 0, 0.2654], ["O", "8g", 0, 0.5, 0.1229]], "relaxed_in": "r²SCAN", "starting_structure": "a calculated one from the Alexandria database"}, "values": {"sites": {"Ru": {"isomer_shift_mm_per_s": -0.37, "quadrupole_coupling_mm_per_s": -0.44, "Vzz_1e21_V_per_m2": -5.62, "asymmetry": 0, "Vzz_axis": "along c (towards a neighbouring O)", "contact_hyperfine_field_T": null}}}, "ground_state": {"method": "r²SCAN", "program": "dft", "energy_above_hull_meV_per_atom": 68, "magnetic_order": "antiferromagnetic", "kind_of_order_is_decided_in_this_method": false}, "notes_on_the_results": {"notes": ["At Ru, a coarser mesh of k-points changes the quadrupole coupling by 0.04 mm/s.", "At Ru the calculation gives a contact hyperfine field of size 36.0 T.", "By Löwdin's projections, Ru's d orbitals hold 6.27 electrons, and dxy + dx²−y² − (dxz + dyz)/2 − dz² is +0.01, with z along the axis of Vzz. These counts move charge from anions to cations, so they compare only between sites with like neighbours, and to about 0.03 electron. A positive imbalance makes Vzz more positive, but uneven p orbitals, which aren't counted, often outweigh it.", "The remaining notes are on the crystal's structure and ground state.", "The magnetic order is undecided, since the lowest states are too close to rank with confidence.", "The ground state leaves out spin–orbit coupling, which is strong on Ru, and can change or remove the moments, and with them the order and any gap."]}, "run_times": {"this_property": ["r²SCAN single point with electric field gradients, 2 runs (24 atoms, spin-polarised): 28 s (288 k-points) and 84 s (676 k-points) on 16 vCPUs.", "r²SCAN single point (24 atoms, 288 k-points, spin-polarised): 36 s on 16 vCPUs (AMD EPYC).", "Together these used 39 vCPU-minutes."]}}